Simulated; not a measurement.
{"formula": "SrEuVO2Br2", "space_group": "I4mm", "property": "relaxed structure and formation energy", "method": {"name": "r²SCAN+U (U = 1 eV on V)", "program": "dft", "known_error": "On oxides and halides with a U in our tests, it missed measured formation enthalpies by 0.03 eV per atom and volumes by 1% on average. Its competing phases and elements may have used any of our builds. Put on one zero, their energies agreed within 0.13 meV per atom in nine of ten, but about one magnetic run in fifty ended in another state."}, "notes": ["A learned potential took the relaxation's first steps, and DFT finished it. No distortion of lower symmetry was looked for, except any that an order of spins or orbitals brings, so the crystal may be unstable against one.", "The hull is built from a list of measured and predicted phases of these elements, in the same method. Most of those were relaxed by a learned potential and then loosely by DFT, which in a few left the potential's cell as it was.", "The energies of the metals with a U, and of O₂, F₂ and Cl₂, each have a shift that is fitted to measured formation enthalpies.", "A label such as Br1 counts that element's sites, in the structure's order.", "Our list of phases has no other structure of this formula, so none was compared.", "r²SCAN can make the volume of a compound of divalent Eu 5% too small.", "r²SCAN+U can choose the wrong magnetic order, or give one to a crystal that really has none."], "caution": "Some of these results are doubtful; see the notes after them.", "structure": {"cell": {"a": 4.167, "c": 16.037}, "sites": [["Sr", "2a", 0, 0, 0], ["Eu", "2a", 0, 0, 0.1964], ["V", "2a", 0, 0, 0.6], ["O", "4b", 0, 0.5, 0.0995], ["Br", "2a", 0, 0, 0.4241], ["Br", "2a", 0, 0, 0.773]], "relaxed_in": "r²SCAN+U (U = 1 eV on V)", "before_relaxation": {"source": "a calculated one from the Open Quantum Materials Database", "space_group": "I4mm", "cell": {"a": 4.168, "c": 15.775}, "sites": [["Sr", "2a", 0, 0, 0], ["Eu", "2a", 0, 0, 0.1961], ["V", "2a", 0, 0, 0.6063], ["O", "4b", 0, 0.5, 0.1043], ["Br", "2a", 0, 0, 0.4245], ["Br", "2a", 0, 0, 0.7781]]}}, "values": {"formation_energy_eV_per_atom": -2.487, "energy_above_hull_meV_per_atom": 102, "band_gap_eV": 0.88, "gap_is_direct": false, "least_direct_gap_eV": 0.92, "density_g_per_cm3": 5.75, "volume_Å3_per_atom": 19.89, "magnetic_order": "ferrimagnetic", "kind_of_order_is_decided_in_this_method": false, "net_moment_μB_per_formula_unit": 7.0, "dimensions_of_bonding": 3, "is_polar": true, "nearest_neighbours_Å": {"V–O": 2.08, "Eu–O": 2.6, "Sr–O": 2.62, "V–Br": 2.77}, "neighbours": {"Sr": "4 O at 2.62 Å, 1 Eu at 3.15 Å, 5 Br (4 at 3.19 and 1 at 3.64 Å) and 4 V at 3.35 Å", "Eu": "4 O at 2.60 Å, 1 Sr at 3.15 Å, 5 Br (4 at 3.19 and 1 at 3.65 Å) and 4 V at 3.33 Å", "V": "4 O at 2.08 Å and 2 Br at 2.77 and 2.82 Å [VO₄Br₂ octahedron]", "O": "2 V at 2.08 Å (180° apart), 2 Eu at 2.60 Å and 2 Sr at 2.62 Å", "Br1": "1 V at 2.82 Å, 4 Sr at 3.19 Å and 1 Eu at 3.65 Å", "Br2": "1 V at 2.77 Å, 4 Eu at 3.19 Å and 1 Sr at 3.64 Å"}, "lowest_mixture_of_other_formulas": [{"formula": "Sr4OBr6", "space_group": "P6_3mc", "share_of_atoms": 0.286, "formation_energy_eV_per_atom": -2.594, "structure_is_from": "the Materials Project"}, {"formula": "EuV2O4", "space_group": "P2_1/c", "share_of_atoms": 0.273, "formation_energy_eV_per_atom": -2.776, "structure_is_by_analogy": true}, {"formula": "Eu2O2Br", "space_group": "P-3m1", "share_of_atoms": 0.26, "formation_energy_eV_per_atom": -3.111, "structure_is_by_analogy": true}, {"formula": "SrBr2", "space_group": "Pnma", "share_of_atoms": 0.117, "formation_energy_eV_per_atom": -2.42, "structure_is_from": "the Materials Project"}, {"formula": "V", "share_of_atoms": 0.065}], "energy_above_that_mixture_meV_per_atom": 102}, "notes_on_the_results": {"notes": ["Through its 4 O and 5 Br, Sr shares faces with 4 Sr, 1 Eu and 4 V, edges with 4 Eu, and corners with 4 Sr, 4 Eu and 1 V. Through its 4 O and 5 Br, Eu shares faces with 1 Sr, 4 Eu and 4 V, edges with 4 Sr, and corners with 4 Sr, 4 Eu and 1 V. Through its 4 O and 2 Br, V shares faces with 4 Sr and 4 Eu, and corners with 1 Sr, 1 Eu and 4 V (V–O–V 180°).", "The formation energy is relative to fcc Sr (ferromagnetic in r²SCAN, unlike the real metal; the moments lower that metal by about 8 meV per Sr atom), distorted bcc Eu (antiferromagnetic in r²SCAN), V's fitted energy, O₂'s fitted energy and solid Br₂.", "The lowest calculated mixture of competing phases rests on the fitted energy of V, with which that metal's compounds are usually off by 0.1 eV for each of its atoms, and seldom by over 0.3. Alloys and other metal-rich compounds of V are left out in r²SCAN+U, and one of them might lower the mixture.", "Going by its formulas, the lowest mixture of competing phases holds more trivalent Eu than the crystal does. r²SCAN binds that ion too weakly, and so puts the crystal too low against that mixture.", "The magnetic order is undecided, since the lowest states are too close to rank with confidence.", "The gap depends on the order: in r²SCAN+U and on the same k-points, another state, with opposed spins and no net moment, has a gap that is 0.14 eV wider.", "The magnetic order is in doubt, since the runs that ranked the orders may have filled the orbitals differently.", "Occupations of the d shells' natural orbitals, out of 1 for each spin, with U = 1 eV on V: V, majority 0.97 × 2, 0.96, 0.19, 0.12 and minority 0.16, 0.10, 0.07, 0.06 × 2.", "Both edges of the gap belong to the majority spin. Its gap is called direct or indirect in the zone of the magnetic cell, which is twice as large as the crystal's primitive cell and folds its bands. r²SCAN puts europium's filled 4f states too high, so the real gap may be much wider than r²SCAN's."]}, "run_times": {"relaxation_and_ground_state": ["The learned potential PET-OMat, first guess at the structure, which DFT may not use (7 atoms): 9 s on 4 vCPUs (AMD EPYC).", "r²SCAN+U single point, 11 runs (spin-polarised): from 6 s (7 atoms, 100 k-points, light settings) to 17 s (7 atoms, 512 k-points) on 4 vCPUs, summing to 2.2 min.", "r²SCAN+U single point, 4 runs (spin-polarised): from 6 s (14 atoms, 72 k-points, light settings) to 24 s (28 atoms, 36 k-points, light settings) on 16 vCPUs (AMD EPYC), summing to 49 s.", "r²SCAN+U relaxation (7 atoms, 147 k-points, spin-polarised, 6 steps): 27 s on 4 vCPUs (AMD EPYC).", "r²SCAN+U relaxation, 6 runs (spin-polarised): from 27 s (14 atoms, 36 k-points, 5 steps) to 86 s (28 atoms, 45 k-points, 4 steps) on 16 vCPUs, summing to 5.7 min.", "r²SCAN+U single point with band energies, 2 runs (14 atoms, 160 k-points, spin-polarised): 25 s (bands at 100 k-points) and 33 s (bands at 9 k-points) on 16 vCPUs.", "Together these used 2.2 vCPU-hours."]}}